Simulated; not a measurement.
{"material": "amorphous Ge₃₁In₁₈S₄₁Te₁₀", "family": "infrared chalcogenide glasses", "design": {"base": "S", "second": "Te", "second_percent": 10, "third": "Ge", "third_percent": 31, "fourth": "In", "fourth_percent": 18}, "nominal_atomic_percent": {"Ge": 31.0, "In": 18.0, "S": 41.0, "Te": 10.0}, "method": "One cell of this glass, which learned potentials quenched from the melt and DFT then relaxed. One cell's values scatter about the glass's. The melts were cooled under a load, which was chosen to bring six trial glasses near their measured densities. So fast a quench leaves more disorder than a real glass has, and the composition may really crystallise or unmix. VASP then calculated the cells in r²SCAN+rVV10 at one k-point, without spin. A cell counts as relaxed if no force is over 0.15 eV/Å. A learned potential proposes how the ions follow a strain or a field, and directions in which it slides are pinned. That can leave one cell's modulus a fifth too high. The moduli are Voigt's averages, an upper bound. Neighbours are counted within 0.4 Å of the sum of their covalent radii but not across four-membered rings, and their means are over the atoms. The mean bond length averages each kind of bond's median. The formation energy is from the elements' crystals and molecules, whose runs had their own cutoff and k-meshes, with no correction. The electrons' responses are plain r²SCAN's. The spectrum is of independent electrons on a finer mesh, with the empty bands raised by HSE06's shift. Tauc's line is fitted where α is 100,000 to 400,000 per cm. The index is at 1550 nm, from that spectrum alone. The index leaves out the defects' absorption, below the Tauc gap or under 0.25 eV in r²SCAN. From that cut up to the foot of the range of Tauc's fit, or to 0.2 eV above the cut if that is higher, ε₂ is capped by a curve of Tauc's form, (1 − cut/E)², which is scaled to meet the spectrum there, so that ε₂ falls to zero with no step. That shape is a choice. The cut, and the share of ε₂ that the cap keeps, are the whole glass's. A nearly gapless cell's index can be a fifth from the others'.", "check_against_measurements": {"summary": "Against measurements on chalcogenide films and glasses, this method's mean error, and its root-mean-square error in a change, were: density 3% low and 4% (32 cases, and 1 with no value); Young's modulus 14% low and 20% (32 cases); index 7% high and 11% (18 cases); dielectric constant κ 4% high and 24% (8 cases, and 2 with no value); Tauc gap 22% low and 29% (27 cases). Over amorphous materials of all sorts, they were 1% high and 2% for 50 bond lengths, and 1% high and 13% for 53 coordination numbers. Between like materials the Tauc gap did no better than predicting no change. There were too few cases to judge dielectric constant κ. No formation energy or thermal conductivity was compared. The check didn't have the cap on the spectrum, so the errors with that are untested.", "properties": {"density": {"bar": "met", "least_change_taken_as_resolved": "10%"}, "Young's modulus": {"bar": "missed, with an error in a change of 20%, against a bar of 13% and 44% for predicting no change", "least_change_taken_as_resolved": "22%"}, "refractive index": {"bar": "missed, with an error in a change of 11%, against a bar of 3.5% and 22% for predicting no change", "least_change_taken_as_resolved": "13%"}, "mean bond length": {"bar": "missed, with an error in a change of 2.7% among films, against a bar of 2% and 22% for predicting no change", "least_change_taken_as_resolved": "4%"}, "mean coordination number": {"bar": "missed, with an error in a change of 13% (15% among films), against a bar of 10% and 69% for predicting no change", "least_change_taken_as_resolved": "17%"}}, "failed": {"Tauc gap, between like materials": "an error in a change of 29%, against a bar of 9% and 24% for predicting no change"}}, "atoms_in_the_cell": {"Ge": 31, "In": 18, "S": 41, "Te": 10}, "density_g_per_cm3": 4.55, "youngs_modulus_gpa": null, "mean_coordination": 3.18, "mean_bond_length_angstrom": 2.532, "formation_energy_ev_per_atom": -0.29, "static_dielectric_constant": null, "refractive_index": 3.421, "tauc_gap_ev": 0.825, "bulk_modulus_gpa": null, "shear_modulus_gpa": null, "electronic_dielectric_constant": null, "hse06_gap_between_levels_at_gamma_ev": 0.685, "failures": [], "structure_from_the_learned_potential": {"cubic_cell_side_angstrom": 13.559, "positions_angstrom": {"Ge": [[2.249, 8.849, 13.072], [8.47, 3.002, 0.796], [7.383, 7.324, 10.645], [11.877, 8.064, 2.602], [4.013, 4.704, 0.933], [10.628, 12.509, 10.74], [6.656, 7.183, 6.668], [10.53, 13.061, 8.399], [8.095, 0.835, 12.971], [9.47, 8.806, 2.166], [1.201, 12.631, 8.704], [6.591, 2.466, 5.787], [5.908, 1.028, 1.123], [11.957, 5.712, 13.065], [7.96, 5.604, 0.735], [4.646, 12.153, 11.564], [0.729, 5.064, 12.382], [0.614, 11.728, 12.055], [10.059, 4.348, 11.821], [4.843, 0.05, 8.878], [2.761, 6.302, 13.041], [2.272, 7.168, 9.624], [0.751, 2.963, 2.927], [8.611, 1.88, 9.804], [0.444, 4.043, 5.107], [0.954, 6.466, 5.134], [11.036, 11.306, 4.421], [11.94, 11.338, 2.032], [3.287, 3.41, 3.01], [1.488, 7.701, 7.258], [5.015, 4.124, 4.694]], "In": [[6.248, 6.299, 3.837], [13.256, 2.665, 9.698], [8.645, 4.148, 8.459], [13.16, 10.751, 7.798], [8.464, 9.954, 8.427], [1.14, 9.576, 4.107], [10.15, 9.395, 12.167], [10.681, 4.708, 3.178], [4.921, 10.602, 5.992], [10.582, 2.018, 5.837], [7.322, 0.116, 4.568], [5.055, 10.622, 2.045], [4.191, 3.85, 8.707], [1.455, 0.643, 6.46], [12.032, 7.074, 9.944], [3.07, 1.967, 12.101], [1.96, 13.296, 2.087], [8.4, 9.778, 4.459]], "S": [[3.138, 1.773, 9.584], [10.591, 11.116, 7.36], [12.529, 7.784, 4.744], [1.12, 3.087, 7.012], [10.081, 10.735, 0.852], [13.375, 9.537, 1.741], [0.296, 13.523, 10.558], [7.061, 2.55, 2.529], [7.429, 11.553, 5.963], [5.796, 9.044, 3.941], [3.239, 11.83, 9.443], [11.987, 0.967, 7.572], [11.71, 4.287, 5.424], [2.267, 9.688, 6.508], [4.958, 3.279, 13.033], [12.851, 8.241, 7.9], [2.279, 7.331, 3.59], [6.879, 1.587, 11.168], [6.626, 12.542, 2.384], [0.666, 0.87, 4.006], [9.609, 8.1, 10.017], [12.041, 10.803, 11.047], [3.972, 1.282, 2.521], [13.2, 11.429, 5.216], [6.995, 5.966, 8.671], [6.186, 2.483, 8.023], [2.889, 11.243, 3.139], [12.466, 6.007, 1.789], [7.912, 5.344, 11.776], [8.776, 6.287, 3.172], [10.594, 2.918, 1.551], [10.881, 4.821, 9.641], [8.504, 0.335, 8.101], [12.323, 7.838, 12.332], [5.758, 6.258, 1.218], [0.846, 2.85, 12.684], [0.657, 5.553, 10.052], [1.907, 9.019, 10.752], [8.715, 7.835, 0.243], [3.13, 13.191, 13.017], [8.624, 3.66, 5.936]], "Te": [[10.134, 0.243, 3.778], [9.241, 7.967, 6.421], [8.248, 11.428, 11.026], [4.221, 13.406, 6.153], [4.256, 5.914, 10.815], [3.792, 5.52, 6.556], [10.614, 1.415, 11.651], [13.059, 13.261, 0.571], [5.602, 9.117, 8.29], [4.915, 9.695, 12.969]]}}, "structure_relaxed_by_dft": {"cubic_cell_side_angstrom": 13.61, "positions_angstrom": {"Ge": [[2.188, 8.77, 13.151], [8.375, 2.877, 0.739], [7.465, 7.391, 10.693], [11.866, 8.148, 2.561], [4.147, 4.641, 0.9], [10.732, 12.519, 10.66], [6.563, 7.253, 6.731], [10.704, 13.104, 8.327], [8.19, 0.609, 13.065], [9.518, 9.145, 2.047], [1.204, 12.7, 8.751], [6.546, 2.352, 5.884], [5.946, 0.83, 1.17], [11.979, 5.736, 13.198], [8.235, 5.497, 0.539], [4.598, 12.172, 11.546], [0.711, 5.066, 12.529], [0.683, 11.794, 12.17], [10.178, 4.27, 11.817], [4.83, 0.184, 8.868], [2.806, 6.245, 13.127], [2.199, 7.164, 9.721], [0.848, 3.038, 2.946], [8.712, 1.846, 9.923], [0.39, 4.109, 5.129], [0.805, 6.535, 5.11], [11.185, 11.353, 4.582], [12.085, 11.507, 2.119], [3.397, 3.415, 3.017], [1.337, 7.587, 7.345], [5.151, 4.103, 4.693]], "In": [[6.492, 6.171, 3.638], [13.252, 2.707, 9.78], [8.581, 4.137, 8.544], [13.409, 10.717, 7.726], [8.375, 10.102, 8.271], [1.139, 9.638, 4.15], [10.052, 9.515, 12.23], [10.621, 4.659, 3.114], [4.796, 10.815, 5.86], [10.543, 2.059, 5.911], [7.473, 0.092, 4.521], [5.086, 10.456, 2.072], [4.183, 3.933, 8.706], [1.416, 0.812, 6.584], [11.962, 7.094, 10.081], [3.036, 1.95, 12.143], [1.96, 13.343, 2.217], [8.238, 9.603, 4.384]], "S": [[3.115, 1.846, 9.608], [10.788, 11.143, 7.326], [12.52, 7.918, 4.742], [0.963, 3.279, 7.127], [10.214, 11.04, 0.883], [13.442, 9.618, 1.762], [0.329, 13.562, 10.635], [7.111, 2.298, 2.613], [7.6, 11.528, 5.897], [5.841, 8.75, 3.854], [3.257, 11.918, 9.384], [12.113, 1.036, 7.568], [11.723, 4.294, 5.381], [2.085, 9.581, 6.67], [5.001, 3.215, 13.015], [12.791, 8.215, 8.0], [2.222, 7.355, 3.632], [6.972, 1.399, 11.219], [6.634, 12.434, 2.405], [0.65, 0.981, 4.067], [9.63, 8.212, 10.036], [12.092, 10.857, 11.211], [3.988, 1.241, 2.529], [13.399, 11.606, 5.221], [7.022, 6.059, 8.735], [6.269, 2.624, 8.141], [2.934, 11.259, 3.191], [12.499, 6.041, 1.856], [8.05, 5.269, 11.731], [8.997, 6.458, 3.397], [10.577, 2.868, 1.466], [10.929, 4.791, 9.599], [8.669, 0.372, 8.09], [12.27, 7.88, 12.496], [5.937, 6.089, 1.075], [0.777, 2.838, 12.749], [0.581, 5.562, 10.217], [1.808, 9.017, 10.829], [8.474, 8.355, 0.234], [3.14, 13.205, 13.037], [8.614, 3.698, 6.01]], "Te": [[10.288, 0.243, 3.836], [9.248, 8.064, 6.492], [8.308, 11.544, 10.861], [4.192, 0.345, 6.207], [4.245, 5.928, 10.857], [3.828, 5.539, 6.475], [10.676, 1.268, 11.765], [13.228, 13.377, 0.59], [5.607, 9.195, 8.376], [4.815, 9.683, 12.978]]}}, "notes_on_the_results": {"why_null": "Values of youngs_modulus_gpa, bulk_modulus_gpa, shear_modulus_gpa, electronic_dielectric_constant and static_dielectric_constant that aren't known to be sound are left out."}, "run_times": ["melt and quench on a learned NEP in LAMMPS, and an anneal on PET-MAD-S 1.6, 6 runs (100 atoms): 1,220 to 1,262 s each on 4 vCPUs (AMD EPYC).", "r²SCAN+rVV10 relaxation in VASP, 6 runs (100 atoms): 343 to 849 s each on 16 vCPUs (AMD EPYC).", "r²SCAN response to a field in VASP, 4 runs (100 atoms): 1,735 to 3,327 s each on 16 vCPUs (AMD EPYC, Intel Xeon).", "r²SCAN+rVV10 force constants in VASP, 4 runs (100 atoms): 420 to 1,093 s each on 16 vCPUs (AMD EPYC, Intel Xeon).", "r²SCAN+rVV10 elastic constants in VASP, 6 runs (100 atoms): 592 to 1,125 s each on 16 vCPUs (AMD EPYC, Intel Xeon).", "HSE06 levels in VASP, 4 runs (100 atoms): 164 to 282 s each on 16 vCPUs (AMD EPYC).", "r²SCAN optical spectrum in VASP, 4 runs (100 atoms): 304 to 603 s each on 16 vCPUs (AMD EPYC, Intel Xeon)."]}